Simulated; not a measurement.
{"formula": "AgTeCl5", "space_group": "Cc", "property": "Bader charges", "method": {"name": "r²SCAN+rVV10, with Bader's analysis of the density", "program": "our DFT code", "known_error": "In our tests on over 100 crystals, our DFT code's and VASP's mean charges of an element differed by 0.01 e in the median, and by about 0.3 e at most, in perchlorates, where our DFT code's match a calculation with all the electrons."}, "notes": ["Sites are numbered by element in the order of the structure's list, and are given only where an element's atoms differ by 0.05 e or more.", "A Bader charge is not an oxidation state: in a salt it's usually smaller, and in an alloy it also counts how the atoms share the space.", "Our own script averages the atoms' charges, and gives any maximum of the density on a bond between two like atoms of a non-metal or metalloid to those atoms.", "The values leave out spin–orbit coupling.", "The remaining notes are on the crystal's structure and ground state.", "r²SCAN+rVV10 puts Cu's and Ag's filled d levels too high, so such a compound's gap is typically 1 to 2 eV too narrow, and can close.", "With spin–orbit coupling a gap in r²SCAN+rVV10 is usually too narrow, so it needn't be nearer the real one than the gap without."], "structure": {"cell": {"a": 10.849, "b": 8.794, "c": 8.816, "beta": 109.89}, "sites": [["Ag", "4a", 0, 0.0926, 0], ["Te", "4a", 0.2343, 0.254, 0.7429], ["Cl", "4a", 0.071, 0.3394, 0.8725], ["Cl", "4a", 0.167, 0.0239, 0.265], ["Cl", "4a", 0.3072, 0.4745, 0.2543], ["Cl", "4a", 0.3826, 0.2185, 1.0026], ["Cl", "4a", 0.411, 0.1741, 0.6416]], "relaxed_in": "r²SCAN+rVV10", "starting_structure": "a calculated one from the Alexandria database"}, "values": {"mean_charges_e": {"Ag": 0.63, "Te": 1.82, "Cl": -0.49}, "charges_of_unlike_sites_e": {"Cl1": -0.51, "Cl2": -0.52, "Cl3": -0.5, "Cl4": -0.41, "Cl5": -0.51}, "mean_basin_volumes_Å3": {"Ag": 21.7, "Te": 20.8, "Cl": 30.3}}, "ground_state": {"method": "r²SCAN+rVV10", "program": "our DFT code", "energy_above_hull_meV_per_atom": 54, "magnetic_order": "none"}, "run_times": {"this_property": ["Our DFT code, r²SCAN+rVV10 single point with Bader charges (14 atoms, 147 k-points): 30 s on 16 vCPUs (Intel Xeon)."]}}